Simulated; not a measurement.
{"formula": "Hf2Co2Sn", "space_group": "P4/mbm", "property": "magnetic ground state among collinear orders", "method": {"name": "r²SCAN", "program": "dft", "known_error": "On metals of V to Ni other than oxides and halides in our tests, it told rightly whether a magnet has a net moment or is an antiferromagnet in 82 of 96, made strong magnets' net moments 14% too large on average, and gave moments to 13 of 22 that have no magnetic order. Its competing phases and elements may have used any of our builds. Put on one zero, their energies agreed within 0.13 meV per atom in nine of ten, but about one magnetic run in fifty ended in another state."}, "notes": ["The moments are spins alone, and a site's is that within a sphere whose radius is about 0.4 of its atom's shortest bond.", "The values with spin–orbit coupling rest on a further run, with no atom moved and the spins started along c. All the others leave it out.", "r²SCAN puts the magnetic metals Cr, Fe and Co too low in energy beside many of their compounds, so one that has been made can seem unstable, most of all where that element is among its competing phases.", "Plain r²SCAN's moments in the antiferromagnetic metals that we tested were about right where the measured ones are large, but 1 to 2 μB too high where those are about 2 μB or less. Plain r²SCAN also gives moments, small or large, to many metals that have no magnetic order."], "caution": "Some of these results are doubtful; see the notes after them.", "values": {"magnetic_order": "antiferromagnetic", "kind_of_order_is_decided_in_this_method": true, "net_moment_μB_per_formula_unit": 0.0, "site_moments_μB": {"Co": [1.38, -1.38]}, "with_spin_orbit": {"sizes_of_spin_moments_μB": {"Co": 1.39}}, "without_it_on_the_same_k_points": {"sizes_of_spin_moments_μB": {"Co": 1.39}}, "list_of_orders": [{"order": "the ground state's order (spins opposed in none of the Co–Co pairs at 2.41 Å, none at 3.35 Å and all at 4.00 Å)", "energy_meV_per_magnetic_atom": -69}, {"order": "parallel spins", "energy_meV_per_magnetic_atom": 0}, {"order": "spins opposed in none of the Co–Co pairs at 2.41 Å, all at 3.35 Å and all at 4.00 Å", "energy_meV_per_magnetic_atom": 19.8}, {"order": "spins opposed in none of the Co–Co pairs at 2.41 Å, all at 3.35 Å and none at 4.00 Å", "energy_meV_per_magnetic_atom": 45}, {"order": "spins opposed in all of the Co–Co pairs at 2.41 Å, none at 3.35 Å and half at 4.00 Å (1.1 μB on Co)", "energy_meV_per_magnetic_atom": 63}]}, "structure": {"cell": {"a": 7.106, "c": 3.351}, "sites": [["Hf", "4g", 0.1711, 0.6711, 0], ["Co", "4h", 0.38, 0.88, 0.5], ["Sn", "2b", 0, 0, 0.5]], "relaxed_in": "r²SCAN", "starting_structure": "a calculated one from the Alexandria database"}, "ground_state": {"method": "r²SCAN", "program": "dft", "energy_above_hull_meV_per_atom": 33}, "notes_on_the_results": {"notes": ["By their coarse meshes of k-points, the list's energies can be several meV off.", "Spins are parallel out to 3.35 Å, and opposed in all of the Co–Co pairs at 4.00 Å and in none at 4.13 Å. The spins form (100) layers 1.8 Å apart, two up and two down.", "This is the lowest state found from 18 collinear starts. The list's distances and energies, per Co, are from rougher runs with fewer k-points, on one structure close to the final one. With the two compared states relaxed and with the full k-points, this state lies 68 meV per Co below parallel spins. The list leaves out further states, from +130 up."]}}